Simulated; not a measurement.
{"formula": "FeRh4ZnAl2", "space_group": "P4/mmm", "property": "magnetic moments under pressure", "method": {"name": "r²SCAN, from cells of slightly less and more volume with the shape and atoms relaxed, at 0 K", "program": "dft", "known_error": "In our tests of r²SCAN on three strongly magnetic metals, the net moment's fall with pressure was within 12% of the measured one in two of them, but three times too small in YFe₂, and in 29 crystals whose d ln m/d ln V was 1 or more, another meta-GGA found no magnetic order in half, and typically differed by a factor of two in the rest."}, "notes": ["The remaining notes are on the crystal's structure and ground state.", "r²SCAN puts the magnetic metals Cr, Fe and Co too low in energy beside many of their compounds, so one that has been made can seem unstable, most of all where that element is among its competing phases.", "r²SCAN can give a metal moments that are too large, or that the real one lacks, and can choose the wrong order."], "structure": {"cell": {"a": 4.214, "c": 5.965}, "sites": [["Fe", "1a", 0, 0, 0], ["Rh", "4i", 0, 0.5, 0.2481], ["Zn", "1d", 0.5, 0.5, 0.5], ["Al", "1b", 0, 0, 0.5], ["Al", "1c", 0.5, 0.5, 0]], "relaxed_in": "r²SCAN", "starting_structure": "a calculated one from the Open Quantum Materials Database"}, "values": {"log_moment_slope_with_log_volume": 0.32, "hydrostatic_bulk_modulus_GPa": 212}, "ground_state": {"method": "r²SCAN", "program": "dft", "energy_above_hull_meV_per_atom": 13, "magnetic_order": "ferromagnetic"}, "notes_on_the_results": {"notes": ["With 2% less and more volume (steps of 0.02 in ln V), and the shape and atoms relaxed, in the same magnetic order, the pressure changes by +4.44 and −4.04 GPa, which is a bulk modulus of 212 GPa. Each 1% of volume changes a by 0.33% and c by 0.34%.", "The integral of the spin density's size, which is 0.65 μB per atom, changes by −0.65% when squeezed and by +0.65% when stretched, so d ln m/d ln V is 0.32. The net moment changes by −0.013 and +0.012 μB per formula unit."]}, "run_times": {"this_property": ["r²SCAN relaxation in a fixed cell, 5 runs (8 atoms, 810 k-points, spin-polarised): from 6 s (1 step) to 30 s (3 steps) on 16 vCPUs, summing to 95 s."]}}